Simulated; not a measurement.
{"formula": "Cu7Ag", "space_group": "Fm-3m", "property": "core-level shift in X-ray photoemission", "of": {"line": "Ag 3d", "reference": "silver, in space group 225"}, "method": {"name": "r²SCAN without spin–orbit coupling, with a core electron lifted to the Fermi level on one atom in a supercell of 64 atoms, and the valence electrons relaxed (ΔSCF). Our own script subtracts the reference crystal's result", "program": "VASP 6.6.1", "known_error": "In our tests on 43 lines of metals it missed the measured shifts by 0.3 eV on average, and Pd's and Pt's in intermetallics were about 0.6 too high."}, "notes": ["A positive shift is a higher binding energy than the reference's. The initial-state part is from the level's depth in the ground state, and the screening part is positive where the hole is screened less well than in the reference. Satellites, vibrations and surfaces are left out.", "The level's depth is from the crystal's own cell, and the screening part from two runs of the supercell with the same settings, with the hole and without. There the hole's atom is a species of its own, and the others may have softer PAW files.", "The reference was calculated at its measured structure."], "structure": {"cell": {"a": 7.315}, "sites": [["Cu", "4a", 0, 0, 0], ["Cu", "24d", 0, 0.25, 0.25], ["Ag", "4b", 0.5, 0.5, 0.5]], "relaxed_in": "r²SCAN", "starting_structure": "an ordered model of a disordered alloy, made by putting other elements into a structure from the Materials Project or the Crystallography Open Database and relaxing it with the learned potential PET-OMat"}, "values": {"binding_energy_from_the_fermi_level_eV": 368.68, "binding_energy_shift_eV": 0.38, "initial_state_part_eV": 0.57, "screening_part_eV": -0.19, "counted_from": "the Fermi level", "reference_counted_from": "the Fermi level"}, "ground_state": {"method": "r²SCAN", "program": "our DFT code", "energy_above_hull_meV_per_atom": 71, "magnetic_order": "none"}, "notes_on_the_results": {"notes": ["The remaining notes are on the crystal's structure and ground state.", "Another structure of this formula, one from OQMD in space group Pmmm, lies 20 meV per atom below the crystal."]}, "run_times": {"this_property": ["VASP, r²SCAN ground state with its core levels, 2 runs: 19 s (1 atom, 23×23×23 k-mesh) and 32 s (8 atoms, 1,024 k-points) on 16 vCPUs (AMD EPYC).", "VASP, r²SCAN ΔSCF core-level binding energy from a ground state and a core-hole run, 2 runs: 3.0 min (27 atoms, 4×4×4 k-mesh) and 12 min (64 atoms, 3×3×3 k-mesh) on 16 vCPUs (AMD EPYC).", "Together these used 4.1 vCPU-hours.", "Its runs, timed or not, include those on its reference."]}}